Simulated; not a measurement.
{"property": "binding energies and charge levels of a defect pair", "host": "wurtzite AlN", "formula": "AlN", "space_group": "P6_3mc", "defect": "Be on a site of Al next to Y on a site of Al", "symbol": "Be_Al–Y_Al", "method": "The defects' values and the gaps are calculated by DFT, and not measured. The main ones are the hybrid HSE06's, with PBE0's and r²SCAN's beside them where those were obtained. The program is the DFT code, a plane-wave PAW code, at 420 eV, with one mean-value k-point in each supercell. In every functional the cell is held at r²SCAN's lattice, and the host's sites and the distances between them are r²SCAN's. At each charge r²SCAN relaxed many starts in the small cell (sites, bonds made or broken, spins and random moves), and the best of those in the main cell. HSE06 then relaxed the best few at the charges that might be stable, with further starts where a carrier might settle on one atom. PBE0, whose gap is wider, relaxed HSE06's lowest states again. Charged cells have Kumagai and Oba's correction (Phys. Rev. B 89, 195205), by our own code, with the static permittivity. Band edges are the perfect crystal's in the same functional, a hybrid's from a coarse mesh plus r²SCAN's change to a fine one, and they aren't shifted to the measured gap. As a check of the size, r²SCAN's lowest structures were relaxed again in the large cell. There is no spin–orbit coupling, dispersion term or vibrational energy. Each run's spin is collinear and fixed. Open shells with no net spin were tried only on dangling bonds in a covalent crystal, or where some moments had turned over by themselves. Holes on separate anions were mostly tried only with parallel spins, so their net spin is undecided.", "known_error": "Against 60 measured levels of pairs, most of them in Si and none a deep one in an oxide, this method's HSE06 missed by 0.09 eV on average and by at most 0.42, so close levels or spins may be in the wrong order, and 14 of the 60 came out metastable or at or beyond a band's edge. Against 18 measured binding energies HSE06 missed by 0.21 eV on average and by at most 0.74, nearly always binding too strongly. Other functionals' values weren't checked against measurements. Levels in wide-gap oxides and nitrides are probably less sure, since they move with the share of exact exchange. The large cell moved about 95% of r²SCAN's levels and bindings by 0.09 eV or less, though it tends to move a layered host's further. Searching 61 defects again, with three times the random moves, found a lower state in HSE06 for 5 of them, by 0.2 to 0.5 eV, and at 7 of 183 stable charges.", "definitions": "The two parts are nearest neighbours of their kinds of site, and an interstitial lies beside its partner or on an atom beside it. A binding energy is the separate parts' energy less the pair's, so it's positive where they attract. At a fixed charge the parts share it in the cheapest way that their counted states allow, which may leave a hole (h⁺) or an electron (e⁻) to the crystal. At a given Fermi level each has its own stable charge, and electrons come and go at that level. A neutral defect is the lowest of its neutral state and its charged ones with their carriers given to the crystal, at the band's edge or self-trapped. Each charge has the lowest sites, shape and spin that were found for it, so a level may join states on unlike sites. Levels are thermodynamic. Stable charges, structures and unlabelled values are HSE06's. A level at or just beyond an edge is of a localised state, and may lie inside the real gap, above all where HSE06's is too narrow. Another functional's values are for the same charges, from its own valence band, and may lie outside its own gap. They're left out where no such state was obtained in it, or its lowest isn't counted. A state isn't counted if a carrier has over 30% of its weight spread on the far half of the atoms, so shallow, hydrogen-like levels are missing, and such a donor or acceptor shows as charged across the gap. Nor is one in which the host breaks down at an extreme charge, by joining its anions with more holes than the parts bring or by further atoms leaving their sites, though most that have a milder charge's shape do count, as do most pairs with v_O at +2. Such states weren't searched in full. A state's energy is its cell's less the perfect cell's, with its electrons exchanged at the valence band's top and no reservoir for its atoms. Its nearest atoms are in Å from its middle. An atom's moment is the spin in its share of the cell, which can be a neighbour's dangling bond's. A small v is a vacancy.", "notes_with_values_in_HSE06_unless_they_name_another_method": ["Some of these results are doubtful; see the notes after them."], "band_gap_eV": {"HSE06": 5.6, "PBE0": 6.32, "r2SCAN": 4.88}, "binding_energies": {"at_fixed_charge": [{"reaction": "Be_Al(0) + Y_Al(+1) → Be_Al–Y_Al(+1)", "doubt": "Undecided, since in HSE06 it would move by +0.4 eV with the rearranged states that aren't counted.", "binding_eV": {"HSE06": 0.49, "PBE0": 0.49, "r2SCAN": 0.42, "r2SCAN_in_the_large_cell": 0.39}}, {"reaction": "Be_Al(0) + Y_Al(0) → Be_Al–Y_Al(0)", "binding_eV": {"HSE06": 0.28, "PBE0": 0.28, "r2SCAN": 0.33, "r2SCAN_in_the_large_cell": 0.31}}, {"reaction": "Be_Al(-1) + Y_Al(0) → Be_Al–Y_Al(-1)", "binding_eV": {"HSE06": 0.17, "PBE0": 0.17, "r2SCAN": 0.17, "r2SCAN_in_the_large_cell": 0.15}}], "by_fermi_level_in_HSE06": [{"fermi_level": "the valence band's top", "reaction": "Be_Al(0) + Y_Al(+1) → Be_Al–Y_Al(+1)", "doubt": "Undecided, since in HSE06 it would move by +0.6 eV with the rearranged states that aren't counted.", "binding_eV": {"HSE06": 0.49}}, {"fermi_level": "mid-gap", "reaction": "Be_Al(-1) + Y_Al(0) → Be_Al–Y_Al(-1)", "binding_eV": {"HSE06": 0.17}}, {"fermi_level": "the conduction band's bottom", "reaction": "Be_Al(-1) + Y_Al(0) → Be_Al–Y_Al(-1)", "binding_eV": {"HSE06": 0.17}}], "between_neutral_defects_in_HSE06": {"binding_eV": {"HSE06": 0.28}, "with_their_carriers_in_the_crystal": []}, "further_apart_in_r2SCAN": {"charge": -1, "about": "Some pairings beyond nearest neighbours, on the nearest pair's kinds of site, each relaxed once at its spin, with no search. A negative energy means that it's bound more strongly.", "pairings": [{"sites_apart_Å": 4.37, "energy_above_the_nearest_pair_eV": {"r2SCAN": 0.14}}, {"sites_apart_Å": 4.37, "energy_above_the_nearest_pair_eV": {"r2SCAN": 0.15}}]}}, "stable_charges_in_HSE06": [1, 0, -1], "charge_transition_levels": [{"transition": "(+1/0)", "above_valence_band_eV": {"HSE06": 0.32, "PBE0": 0.69, "r2SCAN": -0.15, "r2SCAN_in_the_large_cell": -0.16}, "below_conduction_band_in_HSE06_eV": 5.28}, {"transition": "(0/-1)", "above_valence_band_eV": {"HSE06": 1.13, "PBE0": 1.5, "r2SCAN": 0.69, "r2SCAN_in_the_large_cell": 0.67}, "below_conduction_band_in_HSE06_eV": 4.47}], "parts_alone": {"Be_Al": {"stable_charges_in_HSE06": [0, -1], "charge_transition_levels": [{"transition": "(0/-1)", "above_valence_band_eV": {"HSE06": 1.01, "PBE0": 1.39, "r2SCAN": 0.52, "r2SCAN_in_the_large_cell": 0.52}, "below_conduction_band_in_HSE06_eV": 4.58}]}, "Y_Al": {"stable_charges_in_HSE06": [1, 0], "charge_transition_levels": [{"transition": "(+1/0)", "above_valence_band_eV": {"HSE06": 0.12, "PBE0": 0.48, "r2SCAN": -0.23, "r2SCAN_in_the_large_cell": -0.25}, "below_conduction_band_in_HSE06_eV": 5.48}], "levels_at_or_just_beyond_an_edge_in_HSE06": [{"transition": "(0/-1)", "above_valence_band_eV": {"HSE06": 5.86, "PBE0": 6.24, "r2SCAN": 5.24, "r2SCAN_in_the_large_cell": 5.26}, "below_conduction_band_in_HSE06_eV": -0.26, "below_conduction_band_in_PBE0_eV": 0.08}]}}, "states": [{"method": "HSE06", "charge": 2, "stable_for_fermi_levels_eV": null, "net_spin_μB": 3, "structure": "One Be lies 0.42 Å from a 4-fold site of Al, with 3 N at 1.67 to 1.74 Å and 1 Al at 2.40 Å. One Y lies on a 4-fold site of Al, with 5 N at 2.14 to 3.07 Å. Those two atoms are 3.08 Å apart. Of the host's other atoms, these have drawn together: N–Al from 3.08 to 2.05 Å. Of the host's other atoms, these have drawn apart: Al–N from 1.90 to 2.72 Å. Its largest moments, in μB, are 0.76 on N, 0.76 on N and 0.68 on N.", "energy_eV": {"HSE06": -2862.959}, "of_which_Kumagai_Oba_correction_eV": 0.901}, {"method": "HSE06", "charge": 1, "stable_for_fermi_levels_eV": [0.0, 0.32], "net_spin_μB": 2, "structure": "One Y lies on a 4-fold site of Al, with 5 N at 2.14 to 2.84 Å. One Be lies 0.47 Å from a 4-fold site of Al, with 3 N at 1.66 to 1.70 Å. Those two atoms are 3.13 Å apart. Its largest moments, in μB, are 0.76 on N, 0.71 on N and 0.11 on N.", "energy_eV": {"HSE06": -2863.865}, "of_which_Kumagai_Oba_correction_eV": 0.281, "nearest_atoms": ["Y 1.56 0.05 0.15", "Be -1.56 -0.05 -0.15", "N -2.93 0.87 -0.33", "N -1.38 -1.71 -0.30", "N -0.31 1.07 -0.44", "N 1.71 -2.01 -0.38", "N 3.43 0.99 -0.36", "N 1.70 0.00 2.34", "N -1.39 0.00 2.44"], "next_state_found": {"method": "HSE06", "higher_by_eV": {"HSE06": 0.08}, "net_spin_μB": 2, "structure": "One Y lies on a 4-fold site of Al, with 5 N at 2.14 to 2.84 Å. One Be lies 0.47 Å from a 4-fold site of Al, with 3 N at 1.65 to 1.69 Å. Those two atoms are 3.15 Å apart. Its largest moments, in μB, are 0.78 on N, 0.71 on N and 0.11 on N."}}, {"method": "HSE06", "charge": 0, "stable_for_fermi_levels_eV": [0.32, 1.13], "net_spin_μB": 1, "structure": "One Y lies on a 4-fold site of Al, with 5 N at 2.13 to 2.87 Å. One Be lies on a 4-fold site of Al, with 4 N at 1.79 to 1.83 Å. Those two atoms are 3.05 Å apart. Its largest moments, in μB, are 0.68 on N and 0.15 on N.", "energy_eV": {"HSE06": -2863.547}, "of_which_Kumagai_Oba_correction_eV": 0, "nearest_atoms": ["Y 0.79 -1.30 -0.09", "Be -0.79 1.30 0.09", "N -0.68 1.21 1.87", "N -0.68 2.97 -0.56", "N -2.18 0.33 -0.54", "N 0.79 0.81 -0.69", "N -0.89 -2.50 -0.64", "N 2.55 -2.45 -0.62", "N 0.86 -1.47 2.10"], "next_state_found": {"method": "HSE06", "higher_by_eV": {"HSE06": 0.04}, "net_spin_μB": 1, "structure": "One Y lies on a 4-fold site of Al, with 5 N at 2.14 to 2.71 Å. One Be lies on a 4-fold site of Al, with 4 N at 1.76 to 1.88 Å. Those two atoms are 2.96 Å apart. Its largest moments, in μB, are 0.72 on N."}}, {"method": "HSE06", "charge": -1, "stable_for_fermi_levels_eV": [1.13, 5.6], "net_spin_μB": 0, "structure": "One Y lies on a 4-fold site of Al, with 5 N at 2.13 to 2.75 Å. One Be lies on a 4-fold site of Al, with 4 N at 1.74 to 2.02 Å. Those two atoms are 2.96 Å apart.", "energy_eV": {"HSE06": -2862.419}, "of_which_Kumagai_Oba_correction_eV": 0.117, "nearest_atoms": ["Y 0.00 0.96 1.13", "Be 0.00 -0.96 -1.13", "N 0.00 -1.11 0.60", "N -1.52 -1.68 -1.74", "N 1.52 -1.68 -1.74", "N 0.00 1.01 -1.62", "N -1.80 2.05 0.65", "N 1.80 2.05 0.65", "N 0.00 1.01 3.38"], "next_state_found": {"method": "HSE06", "higher_by_eV": {"HSE06": 0.06}, "net_spin_μB": 0, "structure": "One Be lies on a 4-fold site of Al, with 4 N at 1.78 to 1.86 Å. One Y lies on a 4-fold site of Al, with 5 N at 2.15 to 3.07 Å. Those two atoms are 3.09 Å apart."}}, {"method": "HSE06", "charge": -2, "stable_for_fermi_levels_eV": null, "net_spin_μB": 1, "structure": "One Be lies on a 4-fold site of Al, with 4 N at 1.69 to 2.05 Å. One Y lies on a 4-fold site of Al, with 5 N at 2.14 to 2.76 Å. Those two atoms are 2.95 Å apart. Its largest moments, in μB, are 0.24 on Y.", "energy_eV": {"HSE06": -2856.128}, "of_which_Kumagai_Oba_correction_eV": 0.613}], "search": {"charges_tried": [-3, -2, -1, 0, 1, 2, 3], "r2SCAN_relaxations_in_the_small_cell": 497, "r2SCAN_relaxations_in_the_main_cell": 55, "HSE06_relaxations": 23}, "host_crystal": {"lattice": "relaxed in r²SCAN", "primitive_cell_Å": ["3.1066 0.0000 0.0000", "-1.5533 2.6904 0.0000", "0.0000 0.0000 4.9785"], "atoms_Å": ["Al 0.0000 1.7936 0.0010", "Al 1.5533 0.8968 2.4902", "N 0.0000 1.7936 1.9008", "N 1.5533 0.8968 4.3900"], "static_permittivity_in_r2SCAN_xx_yy_zz": [7.7, 7.7, 9.1], "supercells": {"small": {"atoms": 72, "nearest_image_Å": 9.6}, "main": {"atoms": 160, "nearest_image_Å": 12.4, "matrix": [[-4, 0, 0], [1, -2, 2], [2, 5, 0]], "k_point": [0.188, 0.145, 0.25]}, "large": {"atoms": 320, "nearest_image_Å": 15.9}}}, "notes_on_the_results": {"notes_with_values_in_HSE06_unless_they_name_another_method": ["Be_Al–Y_Al(+1) has a state in which atoms of the host have joined or left their sites to take the further holes, which isn't counted. It would lie under the less positive charges for a Fermi level below 0.68 eV. The state that is given lies 0.36 eV above it.", "Be_Al–Y_Al(+2) has a state in which atoms of the host have joined or left their sites to take the further holes, which isn't counted. It would lie under the less positive charges for a Fermi level below 0.43 eV.", "Be_Al–Y_Al(+3) has a state in which atoms of the host have joined or left their sites to take the further holes, which isn't counted. It would lie under the less positive charges for a Fermi level below 0.31 eV."]}, "run_times": ["search of many r²SCAN relaxations, four at a time, in the small cell, 10 runs (72 atoms): 343 to 1,953 s each on 16 vCPUs (AMD EPYC).", "r²SCAN relaxation, in the main cell, 59 runs: 26 to 148 s each on 8 vCPUs (AMD EPYC, Intel Xeon).", "HSE06 band edges, in the primitive cell (4 atoms): 8 s on 32 vCPUs (AMD EPYC).", "r²SCAN band edges, in the primitive cell, 2 runs (4 atoms): 6 to 10 s each on 32 vCPUs (AMD EPYC).", "HSE06 relaxation, in the main cell, 24 runs: 5 to 14 s each on one H100.", "r²SCAN relaxation, in the large cell: 29 s on 32 vCPUs (AMD EPYC).", "r²SCAN relaxation, in the large cell, 3 runs: 5 to 7 s each on one H100.", "PBE0 relaxation, in the main cell, 4 runs: 4 to 7 s each on one H100.", "PBE0 band edges, in the primitive cell (4 atoms): 9 s on 32 vCPUs (AMD EPYC)."]}